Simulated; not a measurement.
{"formula": "In3Se4", "space_group": "C2/m", "property": "orbital make-up of the electronic states", "method": {"name": "r²SCAN+rVV10, with Löwdin's projections of the states", "program": "our DFT code", "known_error": "In our tests on 61 crystals, our DFT code and VASP agreed within 0.05 eV on a centre and 1 point on a share nine times in ten, but another choice of orbitals often changes a share by 10 to 60% of itself, and typically moves a centre by 0.1 eV, or by 0.3 for an early metal's d and 0.7 for a metal's p."}, "notes": ["Our DFT code projects the states on free atoms' orbitals, made orthogonal by Löwdin's method, and our own script averages over energy, so counts and shares are approximate.", "A shell's centre is the mean energy of the middle 80% of its filled states, over all its element's atoms, and its marks are the means around their 10% and 90% points. Its count includes its share of the bonds, so a formally empty shell has one too.", "Energies are from the Fermi level, and states are counted down to −17 eV. A shell may have gaps between its marks, so its centre is a mean and needn't be a level. Weight in a distant band can pull a mark far out, and the centre too.", "Densities of states are of both spins, and are converged to about 5%, except beside narrow peaks and in dips. Those at the Fermi level are averaged over about 0.1 eV, so beside a steep edge they take in its tail.", "The rest of the states lies in shells that aren't named, such as most elements' outer s, or in no orbital, as between the atoms.", "These states are calculated without spin–orbit coupling, which would split In 5p and Se 4p."], "caution": "The crystal's structure or ground state is in some doubt; see the notes after the results.", "values": {"filled_shells": {"In 5s": {"electrons_per_atom": 1.1, "centre_eV": -5.86, "lower_mark_eV": -10.8, "upper_mark_eV": -1.2}, "In 5p": {"electrons_per_atom": 1.5, "centre_eV": null, "lower_mark_eV": null, "upper_mark_eV": -2.4}, "Se 4p": {"electrons_per_atom": 4.5, "centre_eV": -3.38, "lower_mark_eV": -6.4, "upper_mark_eV": -1.8}}, "states_at_the_fermi_level_per_eV_per_atom": 0.17, "mean_states_per_eV_per_atom_in_ranges_from_the_fermi_level": {"−1.5 to 0 eV": 0.11, "−0.3 to 0 eV": 0.17, "0 to 0.3 eV": 0.22, "0 to 1.5 eV": 0.29}, "shares_at_the_fermi_level_percent": {"In 5s": 42, "Se 4p": 39, "In 5p": 12, "the rest": 7}, "states_at_the_fermi_level_per_eV_per_atom_of_its_element": {"In 5s": 0.16, "In 5p": 0.046, "Se 4p": 0.11}}, "structure": {"cell": {"a": 14.485, "b": 3.972, "c": 6.841, "beta": 113.22}, "sites": [["In", "2a", 0, 0, 0], ["In", "4i", 0.2698, 0, 0.289], ["Se", "4i", 0.1241, 0, 0.4575], ["Se", "4i", 0.3609, 0, 0.0048]], "relaxed_in": "r²SCAN+rVV10", "starting_structure": "a calculated one from the Alexandria database"}, "ground_state": {"method": "r²SCAN+rVV10", "program": "our DFT code", "energy_above_hull_meV_per_atom": 50, "magnetic_order": "none"}, "notes_on_the_results": {"notes": ["Part of In 5p lies far down, among the s bands, which pull its lower mark down to −14.0 eV, and can pull its centre too, which comes out at −6.42 eV, so neither is given as a value.", "Within 1.5 eV of the Fermi level the density of states, per eV and atom and averaged over about 0.1 eV, is highest (0.40) at the lower end of that range. Unaveraged, it is under 0.002, as in a gap or a very light band, from about −1.38 to −1.18 eV.", "The remaining notes are on the crystal's structure and ground state.", "Another structure of this formula, one from Alexandria in space group R-3m, lies 38 meV per atom below the crystal."]}, "run_times": {"this_property": ["Our DFT code, r²SCAN+rVV10 single point with density of states (7 atoms, 486 k-points, 3,179-point k-mesh for the density of states): 48 s on 16 vCPUs (AMD EPYC)."]}}